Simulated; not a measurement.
{"reaction": "Zr(NMe2)3(NEt2) → Zr(NMe2)3 + NEt2", "what": "Loss of NEt2 from (diethylamido)tris(dimethylamido)zirconium as a radical, in the gas", "ligands": {"NMe2": "dimethylamido", "NEt2": "diethylamido"}, "about": "Each species is calculated as one uncharged molecule in vacuum, in its lowest form found, whatever its form in a real solid, liquid or vapour. Molecules are chosen to fill series, and some have never been made.", "series": ["Loss of NEt2 from M(NMe2)3(NEt2) as a radical, in the gas", "Loss of X from Zr(NMe2)3X as a radical, in the gas", "Loss of NEt2 from Zr(NEt2)Z3 as a radical, in the gas"], "method": {"program": "The DFT code, in Gaussian basis sets, with all electrons and scalar relativity (X2C).", "structures": "Shapes, conformers and spins were searched with the learned potential OrbMol-v2. The lowest few of each spin were then relaxed in PBE0-D3(BJ), which also gave the harmonic vibrations. That used x2c-TZVPPall on C and H, and the energies' basis on other atoms.", "energies": "Single points on those structures, each with a search for lower electronic states, in x2c-TZVPPall (quadruple zeta from K on) with added diffuse functions, and with no counterpoise correction. Open shells are unrestricted, and so is a singlet where that lowers it. Each species has the spin that is lowest in ωB97M-V, which is the main method. ωB97M(2) is a double hybrid. Its second-order term can fail badly for a partly filled d shell, above all in the first row.", "CCSD(T)": "On restricted Hartree–Fock orbitals, in x2c-TZVPPall, plus MP2's change on going to x2c-QZVPPall with added diffuse functions. Hf to Hg instead have cc-pwCVTZ-PP and cc-pwCVQZ-PP, with core potentials. The valence is correlated, with any shells just under it, and the rest is frozen. It isn't extrapolated to a complete basis.", "thermal_terms": "An ideal gas at 1 bar, of rigid rotors with PBE0-D3(BJ)'s unscaled harmonic vibrations. The entropy of modes under about 100 cm⁻¹ is damped by Grimme's formula. Only one conformer counts, so entropies and free energies of floppy molecules are rough. All the methods share these terms, and the spin–orbit shift.", "charges_and_bond_orders": "Intrinsic charges and spin populations come from the DFT code's own form of intrinsic atomic orbitals, and bond orders are Wiberg–Mayer indices in similar orbitals.", "spin_orbit_coupling": "Its shift is that of self-consistent two-component PBE0, in a triple-zeta basis with spin–orbit core potentials on heavy atoms. A light degenerate radical has its first-order lowering instead, and a free F, Cl or Br atom has its hydride's shift plus that lowering (an atom's from the DFT code's built-in PBE atom)."}, "check_against_measurements": "This reaction counts as unchecked, as the check had too few cases like it. On 30 measured transition metals' bond enthalpies (nearly all to F, Cl or methyl, and none of them to Zr or Hf), ωB97M-V is off by a mean of 18 kJ/mol (4.8%), and passes the marks that were set beforehand.", "check_of_the_search": "Of 139 random reactions that were searched again, with 2.5 times the effort and other random starts, 0 of 263 species and 2 of 32 saddles came out over 4 kJ/mol lower. The largest fall in a barrier was 41 kJ/mol (13%). The reaction enthalpies moved by a mean of 0.1 kJ/mol (0.04%). That leaves out 1 whose repeat hadn't ended.", "products_less_reactants": {"enthalpy_at_298_K_kJ_per_mol": {"ωB97M-V": 369.6, "PBE0-D3(BJ)": 351.0, "r²SCAN-D4": 339.6, "ωB97M(2)": 372.4, "CCSD(T)": 373.5}, "agreement": "The 5 values agree on its sign. They span 34 kJ/mol, or 9% of ωB97M-V's.", "its_parts_kJ_per_mol": {"ωB97M-V electronic energy": 378.7, "spin–orbit shift": 0.0, "PBE0-D3(BJ) zero-point energy": -9.7, "heating to 298 K": 0.6}, "PBE0-D3(BJ)_entropy_at_298_K_J_per_mol_K": 190, "ωB97M-V_Gibbs_energy_at_1_bar_kJ_per_mol": {"298 K": 313, "500 K": 273, "700 K": 234}, "D3(BJ)_dispersion's_part_of_PBE0's_value_kJ_per_mol": 32.7}, "the_broken_bond_in_PBE0-D3(BJ)": {"ligand": "NEt2", "distances_Å": {"Zr–N": 2.051}, "bond_order": 0.94, "relaxed_force_constant_N_per_m": 272, "ligand's_intrinsic_charge_e": -0.33, "ligand's_Bader_charge_e": -0.59, "electronic_energy_to_part_the_unrelaxed_fragments_kJ_per_mol": 399, "their_relaxation_afterwards_kJ_per_mol": {"the rest": -29, "the ligand": -10}}, "ceilings_on_the_rate": {"method": "A rough ceiling, as no path was searched: the equilibrium constant, times the rate at which the two products would rejoin if every collision of hard spheres 5 Å across did so, and at most kT/h. A barrier to rejoining, a change of spin or the need to line up makes the real rate lower, perhaps by powers of ten. It's the forward rate alone, in the high-pressure limit, so a small molecule at a reactor's pressure can be far slower, and a surface far faster. The rates aren't checked against measurements, and an error of 10 kJ/mol changes one 8-fold at 300 °C. The methods share their entropies, whose error can be tenfold too, and isn't in the spread.", "200 °C": {"log10_of_the_rate_per_s": {"ωB97M-V": -21.0, "PBE0-D3(BJ)": -19.0, "r²SCAN-D4": -17.7, "ωB97M(2)": -21.3, "CCSD(T)": -21.5}, "spread_across_methods_in_powers_of_ten": 3.7, "in_ωB97M-V": {"set_by": "the products' parting", "ΔH_kJ_per_mol": 368, "log10_of_the_prefactor_of_exp(−ΔH/RT)_per_s": 19.6}}, "300 °C": {"log10_of_the_rate_per_s": {"ωB97M-V": -13.9, "PBE0-D3(BJ)": -12.2, "r²SCAN-D4": -11.2, "ωB97M(2)": -14.2, "CCSD(T)": -14.3}, "spread_across_methods_in_powers_of_ten": 3.1, "in_ωB97M-V": {"set_by": "the products' parting", "ΔH_kJ_per_mol": 367, "log10_of_the_prefactor_of_exp(−ΔH/RT)_per_s": 19.5}}, "400 °C": {"log10_of_the_rate_per_s": {"ωB97M-V": -8.9, "PBE0-D3(BJ)": -7.5, "r²SCAN-D4": -6.6, "ωB97M(2)": -9.1, "CCSD(T)": -9.2}, "spread_across_methods_in_powers_of_ten": 2.6, "in_ωB97M-V": {"set_by": "the products' parting", "ΔH_kJ_per_mol": 365, "log10_of_the_prefactor_of_exp(−ΔH/RT)_per_s": 19.4}}}, "species": [{"species": "Zr(NMe2)3(NEt2)", "name": "(diethylamido)tris(dimethylamido)zirconium", "formula": "C10H28N4Zr", "spin": "singlet", "starts_relaxed": {"by the learned potential": 48, "by DFT, until clearly higher": 2}, "in_PBE0-D3(BJ)": {"bonds_to_the_centre": [{"ligand": "NMe2", "count": 3, "distances_Å": {"Zr–N": 2.058}, "bond_order": 0.92, "relaxed_force_constant_N_per_m": 265, "ligand's_intrinsic_charge_e": -0.36}, {"ligand": "NEt2", "count": 1, "distances_Å": {"Zr–N": 2.051}, "bond_order": 0.94, "relaxed_force_constant_N_per_m": 272, "ligand's_intrinsic_charge_e": -0.33}], "angles_degrees": {"N–Zr–N": [107, 109, 110, 111]}, "centre's_charge_e": {"intrinsic": 1.37, "Bader": 2.39}, "dipole_moment_D": 0.3, "highest_filled_level_eV": -5.62, "orbital_gap_eV": 5.35, "zero_point_energy_kJ_per_mol": 1001.7, "entropy_at_298_K_J_per_mol_K": 673, "strongest_harmonic_infrared_bands_[cm⁻¹,km/mol]": [[984, 365], [1286, 149], [2957, 572], [2962, 336], [2992, 218]], "atoms_Å": "Zr 0.000 0.000 0.000; C -1.055 -1.334 2.521; N -0.850 -1.513 1.107; C -1.321 -2.791 0.648; H -2.117 -1.420 2.801; H -0.716 -0.344 2.845; H -0.503 -2.078 3.115; H -0.809 -3.624 1.153; H -1.156 -2.903 -0.426; H -2.400 -2.921 0.829; C 0.539 -1.493 -2.505; N -0.215 -0.370 -2.004; C -0.942 0.312 -3.039; H -0.109 -2.264 -2.947; H 1.265 -1.193 -3.275; H 1.109 -1.973 -1.700; H -1.668 -0.349 -3.534; H -1.492 1.161 -2.627; H -0.273 0.698 -3.822; C 2.951 0.605 -0.461; N 1.998 0.051 0.466; C 2.629 -0.445 1.659; H 3.711 -0.133 -0.760; H 3.486 1.467 -0.034; H 2.454 0.950 -1.374; H 1.890 -0.874 2.340; H 3.162 0.351 2.201; H 3.366 -1.231 1.436; C 0.946 3.308 0.985; C -0.551 3.078 0.979; N -0.908 1.778 0.473; C -2.324 1.622 0.202; C -3.232 1.682 1.423; H 1.353 3.238 -0.026; H 1.455 2.563 1.599; H 1.180 4.298 1.380; H -0.936 3.229 1.998; H -1.032 3.853 0.360; H -2.653 2.374 -0.533; H -2.488 0.648 -0.292; H -4.271 1.507 1.138; H -2.943 0.923 2.152; H -3.180 2.657 1.908"}}, {"species": "Zr(NMe2)3", "name": "tris(dimethylamido)zirconium", "formula": "C6H18N3Zr", "spin": "doublet", "⟨S²⟩_in_ωB97M-V": 0.752, "starts_relaxed": {"by the learned potential": 32, "by DFT, until clearly higher": 1}, "in_PBE0-D3(BJ)": {"bonds_to_the_centre": [{"ligand": "NMe2", "count": 3, "distances_Å": {"Zr–N": 2.038}, "bond_order": 1.01, "relaxed_force_constant_N_per_m": 280, "ligand's_intrinsic_charge_e": -0.32}], "angles_degrees": {"N–Zr–N": [120]}, "centre's_charge_e": {"intrinsic": 0.97, "Bader": 1.82}, "centre's_intrinsic_spin_population": 1.06, "dipole_moment_D": 0.15, "highest_filled_level_eV": -3.89, "orbital_gap_eV": 3.01, "zero_point_energy_kJ_per_mol": 639.4, "entropy_at_298_K_J_per_mol_K": 526, "strongest_harmonic_infrared_bands_[cm⁻¹,km/mol]": [[549, 135], [982, 383], [1288, 153], [2968, 727], [3006, 228]], "atoms_Å": "Zr 0.000 0.000 0.000; C 1.768 2.464 -0.883; N 0.737 1.900 -0.054; C 0.171 2.877 0.843; H 2.158 1.722 -1.584; H 1.389 3.305 -1.481; H 2.613 2.841 -0.289; H 0.935 3.313 1.503; H -0.584 2.424 1.495; H -0.311 3.705 0.303; C -2.217 -1.719 1.071; N -1.838 -0.353 0.808; C -2.877 0.574 1.168; H -1.401 -2.409 0.830; H -3.095 -2.025 0.484; H -2.457 -1.877 2.132; H -3.108 0.536 2.243; H -2.591 1.600 0.924; H -3.810 0.362 0.627; C 2.380 -1.300 -1.291; N 0.989 -1.499 -0.965; C 0.509 -2.780 -1.409; H 2.557 -1.315 -2.376; H 3.017 -2.074 -0.840; H 2.740 -0.338 -0.911; H -0.555 -2.899 -1.192; H 0.632 -2.901 -2.495; H 1.046 -3.610 -0.926"}}, {"species": "NEt2", "name": "diethylaminyl radical", "formula": "C4H10N", "smiles": "CC[N]CC", "spin": "doublet", "⟨S²⟩_in_ωB97M-V": 0.754}], "run_times": ["search over shapes, conformers and spins, with the learned potential OrbMol-v2, 3 runs (15 to 43 atoms): 29 to 673 s each on 4 vCPUs (AMD EPYC).", "PBE0-D3(BJ) relaxations and vibrations, in the DFT code, 2 runs (28 to 43 atoms): 262 to 1,379 s each on 16 vCPUs (AMD EPYC).", "single points in four functionals, with PBE0's charges and bond orders, in the DFT code, 2 runs (28 to 43 atoms): 202 to 417 s each on 16 vCPUs (AMD EPYC).", "PBE0-D3(BJ) relaxations and vibrations, in the DFT code (15 atoms): 48 s on 4 vCPUs (AMD EPYC).", "single points in four functionals, with PBE0's charges and bond orders, in the DFT code (15 atoms): 64 s on 4 vCPUs (AMD EPYC).", "PBE0 single points without and with spin–orbit coupling, in the DFT code (43 atoms): 51 s on 16 vCPUs (AMD EPYC).", "CCSD(T) in a triple-zeta basis, and MP2 in a quadruple-zeta one, in the DFT code, 2 runs (28 to 43 atoms): 113 to 186 s each on one H200.", "PBE0 single points without and with spin–orbit coupling, in the DFT code (28 atoms): 133 s on 8 vCPUs (AMD EPYC).", "PBE0 single points without and with spin–orbit coupling, in the DFT code (15 atoms): 57 s on 4 vCPUs (AMD EPYC).", "CCSD(T) in a triple-zeta basis, and MP2 in a quadruple-zeta one, in the DFT code (15 atoms): 129 s on 16 vCPUs (AMD EPYC).", "PBE0-D3(BJ) single points of the two unrelaxed fragments, in the DFT code (28 atoms): 30 s on 16 vCPUs (AMD EPYC)."]}